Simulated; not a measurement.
{"formula": "Cu5ZnSi", "space_group": "Cmcm", "property": "electric field gradients and quadrupole couplings", "method": {"name": "r²SCAN", "program": "dft", "known_error": "In our tests on 74 crystals, 83 quadrupole couplings of various elements lay typically 10% from the measured ones, and within 25% four times in five, though small ones can be far off."}, "notes": ["The gradients are for atoms at rest. Vzz is the tensor's principal value of largest size. A coupling is the size of eQVzz/h, for the isotope's tabulated quadrupole moment Q (Stone, IAEA, INDC(NDS)-0833, 2021). A site's number counts its element's sites in the structure's order."], "caution": "Some of these results are doubtful; see the notes after them.", "values": {"sites": {"Cu1": {"Vzz_1e21_V_per_m2": 1.12, "asymmetry": 0.03, "Vzz_axis": "along c (towards a neighbouring Si)", "isotope": "63Cu", "quadrupole_coupling_size_MHz": 5.95, "highest_NQR_line_MHz": 2.97}, "Cu2": {"Vzz_1e21_V_per_m2": 2.28, "asymmetry": 0.51, "Vzz_axis": "at 77° to its shortest bond (to Si)", "isotope": "63Cu", "quadrupole_coupling_size_MHz": 12.1, "highest_NQR_line_MHz": 6.31}, "Zn": {"Vzz_1e21_V_per_m2": 5.07, "asymmetry": 0.89, "isotope": "67Zn", "quadrupole_coupling_size_MHz": 15.0, "highest_NQR_line_MHz": 4.03}, "Si": {"Vzz_1e21_V_per_m2": 2.45, "asymmetry": 0.87}}}, "structure": {"cell": {"a": 6.602, "b": 5.424, "c": 9.652}, "sites": [["Cu", "4c", 0, 0.0689, 0.25], ["Cu", "16h", 0.2057, 0.3494, 0.111], ["Zn", "4c", 0, 0.6345, 0.25], ["Si", "4a", 0, 0, 0]], "relaxed_in": "r²SCAN", "starting_structure": "a calculated one from the Alexandria database"}, "ground_state": {"method": "r²SCAN", "program": "dft", "energy_above_hull_meV_per_atom": 62, "magnetic_order": "none"}, "notes_on_the_results": {"notes": ["At Cu1, a coarser mesh of k-points changes the gradient by 5%.", "By Löwdin's projections, Cu1's d orbitals hold 9.76 electrons, and dxy + dx²−y² − (dxz + dyz)/2 − dz² is +0.06, with z along the axis of Vzz; Cu2's d orbitals hold 9.78 electrons, and dxy + dx²−y² − (dxz + dyz)/2 − dz² is −0.04, with z along the axis of Vzz. These counts move charge from anions to cations, so they compare only between sites with like neighbours, and to about 0.03 electron. A positive imbalance makes Vzz more positive, but uneven p orbitals, which aren't counted, often outweigh it.", "At Zn and Si, a coarser mesh of k-points may change the gradient by up to a quarter, or by 0.04 × 10²¹ V/m² where it is small.", "Where the asymmetry is near 1, Vzz's sign and axis say little."]}, "run_times": {"this_property": ["r²SCAN single point with electric field gradients, 2 runs (14 atoms): 15 s (486 k-points) and 18 s (1,080 k-points) on 16 vCPUs (AMD EPYC).", "r²SCAN single point (14 atoms, 486 k-points): 19 s on 16 vCPUs (AMD EPYC).", "Together these used 14 vCPU-minutes."]}}